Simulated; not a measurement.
{"material": "amorphous In₄₃Ga₃₉Sn₁₈ oxide", "family": "amorphous oxide semiconductors", "design": {"base": "In", "second": "Sn", "second_percent": 18, "third": "Ga", "third_percent": 39, "fourth": null, "fourth_percent": 0}, "nominal_atomic_percent": {"Ga": 15.06, "In": 16.6, "O": 61.39, "Sn": 6.95}, "method": "One cell of this glass, which learned potentials quenched from the melt and DFT then relaxed. One cell's values scatter about the glass's. Springs kept the hot anions from pairing. So fast a quench leaves more disorder than a real glass has, and the composition may really crystallise or unmix. VASP then calculated the cells in r²SCAN+rVV10 at one k-point, without spin. A cell counts as relaxed if no force is over 0.15 eV/Å. A learned potential proposes how the ions follow a strain or a field, and directions in which it slides are pinned. That can leave one cell's modulus a fifth too high. The moduli are Voigt's averages, an upper bound. Neighbours are counted within 1.32 times the cation's usual distance to its three nearest anions, and their means are over the cations. The mean bond length averages each kind of bond's median. The formation energy is from the elements' crystals and molecules, whose runs had their own cutoff and k-meshes, with no correction. The electrons' responses are plain r²SCAN's. ε∞ is from our DFT code, by perturbation theory on a 3×3×3 mesh, with the cells as VASP had relaxed them. The ions' part of κ is VASP's, with Born charges from a finite field at one k-point. The spectrum is VASP's, of independent electrons on a 3×3×3 mesh, with the empty bands raised by HSE06's shift. Tauc's line is fitted where α is 30,000 to 200,000 per cm, and no gap is given where it ends well below the cells' lowest transitions. The index is at 633 nm, from our DFT code's ε∞, with that spectrum's dispersion.", "check_against_measurements": {"summary": "Against measurements on dense films and bulk glasses of oxides and oxynitrides, this method's mean error, and its root-mean-square error in a change, were: density 1% low and 5% (45 cases); Young's modulus 18% low and 21% (29 cases); index 1% high and 3% (34 cases); dielectric constant κ 3% low and 37% (76 cases); Tauc gap 13% low and 23% (31 cases, and 1 with no value). Over amorphous materials of all sorts, they were 1% high and 2% for 50 bond lengths, and 1% high and 13% for 53 coordination numbers. No formation energy or thermal conductivity was compared. Those cases had ε∞ from VASP's finite field at one k-point, so the index and κ with our DFT code's ε∞ haven't been compared with measurements.", "properties": {"density": {"bar": "met", "least_change_taken_as_resolved": "12%"}, "Young's modulus": {"bar": "missed, with an error in a change of 21% (23% among films), against a bar of 11% and 64% for predicting no change", "least_change_taken_as_resolved": "26%"}, "refractive index": {"bar": "missed, with an error in a change of 4.1% among films, against a bar of 3.5% and 19% for predicting no change", "least_change_taken_as_resolved": "7%"}, "dielectric constant κ": {"bar": "missed, with an error in a change of 37% (45% among films), against a bar of 15% and 90% for predicting no change", "least_change_taken_as_resolved": "57%"}, "mean bond length": {"bar": "missed, with an error in a change of 2.7% among films, against a bar of 2% and 22% for predicting no change", "least_change_taken_as_resolved": "4%"}, "mean coordination number": {"bar": "missed, with an error in a change of 13% (15% among films), against a bar of 10% and 69% for predicting no change", "least_change_taken_as_resolved": "17%"}}}, "atoms_in_the_cell": {"Ga": 15, "In": 17, "O": 62, "Sn": 7}, "density_g_per_cm3": 6.422, "youngs_modulus_gpa": 129.728, "mean_coordination": 5.333, "mean_bond_length_angstrom": 2.056, "formation_energy_ev_per_atom": -1.882, "static_dielectric_constant": 14.057, "refractive_index": 2.096, "bulk_modulus_gpa": 125.775, "shear_modulus_gpa": 48.84, "electronic_dielectric_constant": 4.191, "hse06_gap_between_levels_at_gamma_ev": 2.507, "failures": [], "structure_from_the_learned_potential": {"cubic_cell_side_angstrom": 10.779, "positions_angstrom": {"Ga": [[8.338, 6.828, 1.788], [1.459, 2.052, 3.41], [6.828, 0.999, 1.09], [8.755, 9.295, 7.532], [2.084, 5.414, 10.557], [0.27, 4.784, 2.036], [3.465, 3.944, 2.402], [7.859, 6.912, 9.391], [10.045, 3.924, 4.808], [3.004, 0.417, 8.097], [10.55, 7.684, 10.325], [1.36, 2.364, 6.628], [5.751, 9.047, 4.192], [8.372, 9.792, 3.113], [9.276, 2.099, 2.16]], "In": [[3.094, 8.506, 10.027], [8.939, 1.701, 8.162], [0.274, 10.405, 9.259], [5.377, 5.646, 0.269], [4.248, 2.758, 5.595], [10.421, 10.499, 5.316], [6.809, 3.871, 2.994], [10.757, 7.519, 3.556], [5.42, 8.295, 7.61], [3.281, 5.165, 7.809], [8.349, 4.071, 10.659], [0.856, 2.404, 10.444], [10.443, 5.129, 8.017], [5.812, 8.879, 0.628], [3.201, 10.44, 4.711], [1.855, 7.681, 6.316], [5.105, 6.049, 5.246]], "O": [[5.363, 10.631, 5.012], [1.657, 0.367, 0.155], [7.394, 8.175, 8.189], [10.326, 9.629, 3.355], [0.163, 1.323, 2.238], [5.108, 4.092, 1.63], [1.498, 9.482, 5.505], [6.95, 2.513, 9.154], [7.593, 7.726, 0.328], [5.316, 4.67, 6.878], [3.893, 7.031, 6.779], [3.73, 5.182, 9.809], [7.642, 2.667, 1.253], [10.688, 3.614, 6.521], [9.834, 5.8, 4.689], [2.107, 5.304, 1.664], [9.914, 1.266, 9.94], [4.658, 10.145, 7.947], [1.701, 6.8, 4.399], [8.067, 2.666, 6.457], [3.896, 9.753, 0.659], [6.834, 5.314, 9.488], [10.169, 3.552, 0.965], [6.582, 9.297, 2.607], [6.923, 5.534, 4.38], [6.351, 7.869, 5.568], [6.574, 10.671, 10.403], [1.555, 7.16, 10.313], [1.064, 4.291, 9.558], [7.462, 5.288, 1.444], [1.628, 8.317, 2.195], [5.004, 7.744, 9.633], [2.103, 9.563, 8.523], [3.153, 2.751, 3.774], [9.527, 6.197, 9.821], [9.035, 3.772, 8.742], [2.691, 3.688, 6.569], [8.291, 0.009, 4.734], [8.385, 0.408, 1.922], [1.42, 1.54, 8.341], [1.38, 6.234, 7.63], [0.65, 1.548, 5.046], [8.524, 7.798, 3.362], [5.552, 1.904, 7.007], [9.313, 8.406, 5.956], [4.004, 1.315, 9.529], [4.003, 8.467, 4.112], [4.488, 7.194, 1.396], [10.208, 6.417, 1.759], [2.535, 2.72, 1.109], [2.42, 0.322, 2.873], [10.001, 0.036, 7.325], [0.656, 3.83, 3.526], [8.26, 5.698, 7.109], [3.945, 5.466, 3.67], [5.198, 1.225, 1.818], [10.498, 9.283, 0.448], [2.987, 1.052, 6.286], [8.801, 3.138, 3.646], [6.003, 2.592, 4.442], [7.442, 0.08, 7.512], [10.028, 8.615, 8.768]], "Sn": [[6.887, 1.166, 5.618], [5.858, 0.83, 8.728], [3.567, 0.971, 0.777], [0.863, 10.18, 1.83], [3.079, 7.121, 2.872], [8.218, 6.786, 5.358], [7.099, 4.041, 7.684]]}}, "structure_relaxed_by_dft": {"cubic_cell_side_angstrom": 10.762, "positions_angstrom": {"Ga": [[8.315, 6.842, 1.785], [1.462, 2.053, 3.378], [6.822, 1.004, 1.06], [8.742, 9.263, 7.519], [2.091, 5.372, 10.547], [0.266, 4.797, 2.029], [3.455, 3.952, 2.422], [7.858, 6.899, 9.351], [10.032, 3.893, 4.801], [2.978, 0.399, 8.083], [10.515, 7.621, 10.376], [1.371, 2.355, 6.615], [5.77, 9.04, 4.185], [8.37, 9.782, 3.099], [9.26, 2.102, 2.131]], "In": [[3.064, 8.481, 10.027], [8.941, 1.693, 8.145], [0.249, 10.344, 9.261], [5.378, 5.639, 0.272], [4.247, 2.788, 5.597], [10.403, 10.494, 5.307], [6.794, 3.869, 2.979], [10.745, 7.513, 3.573], [5.4, 8.292, 7.6], [3.278, 5.191, 7.796], [8.352, 4.089, 10.634], [0.847, 2.38, 10.424], [10.433, 5.108, 8.004], [5.804, 8.864, 0.618], [3.216, 10.452, 4.697], [1.826, 7.737, 6.372], [5.1, 6.068, 5.24]], "O": [[5.372, 10.628, 5.003], [1.657, 0.331, 0.135], [7.368, 8.152, 8.149], [10.317, 9.62, 3.352], [0.165, 1.315, 2.205], [5.094, 4.088, 1.631], [1.509, 9.516, 5.501], [6.94, 2.505, 9.142], [7.592, 7.727, 0.308], [5.308, 4.679, 6.863], [3.874, 7.049, 6.769], [3.74, 5.158, 9.794], [7.622, 2.682, 1.228], [10.671, 3.596, 6.52], [9.81, 5.772, 4.645], [2.112, 5.302, 1.678], [9.886, 1.244, 9.937], [4.639, 10.141, 7.91], [1.706, 6.835, 4.439], [8.066, 2.668, 6.435], [3.894, 9.735, 0.65], [6.815, 5.303, 9.459], [10.154, 3.558, 0.957], [6.582, 9.278, 2.583], [6.905, 5.529, 4.366], [6.364, 7.866, 5.562], [6.57, 10.643, 10.363], [1.544, 7.12, 10.308], [1.068, 4.258, 9.531], [7.449, 5.292, 1.446], [1.629, 8.299, 2.184], [4.981, 7.728, 9.616], [2.081, 9.495, 8.476], [3.156, 2.738, 3.786], [9.501, 6.132, 9.821], [9.027, 3.747, 8.72], [2.685, 3.701, 6.575], [8.279, 0.003, 4.727], [8.376, 0.409, 1.902], [1.397, 1.517, 8.332], [1.366, 6.228, 7.612], [0.634, 1.56, 5.021], [8.508, 7.789, 3.372], [5.55, 1.928, 6.998], [9.336, 8.37, 5.944], [3.99, 1.299, 9.524], [4.013, 8.475, 4.105], [4.5, 7.178, 1.423], [10.197, 6.449, 1.727], [2.512, 2.708, 1.128], [2.43, 0.319, 2.848], [9.99, 0.009, 7.326], [0.66, 3.827, 3.513], [8.249, 5.686, 7.096], [3.917, 5.453, 3.697], [5.197, 1.215, 1.819], [10.458, 9.258, 0.465], [2.985, 1.072, 6.277], [8.778, 3.112, 3.638], [5.993, 2.6, 4.431], [7.425, 0.076, 7.489], [9.975, 8.549, 8.788]], "Sn": [[6.882, 1.179, 5.6], [5.843, 0.835, 8.706], [3.559, 0.968, 0.79], [0.863, 10.157, 1.825], [3.076, 7.121, 2.889], [8.211, 6.762, 5.347], [7.08, 4.029, 7.672]]}}, "run_times": ["r²SCAN response to a field in our DFT code, 4 runs (101 atoms): 27 to 29 s each on one H100."]}